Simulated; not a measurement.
{"formula": "InSb2Te4", "space_group": "R-3m", "property": "vacancy", "of": {"defect": "Sb vacancy", "charge": 0}, "method": {"name": "r²SCAN+rVV10 supercell, relaxed in a fixed cell", "program": "dft", "known_error": "In 25 pure metals the vacancy's energy was 0.3 eV from the measured one on average and up to 1.1 eV off; no alloy or metallic compound was checked, and of magnetic compounds only two oxides, whose O vacancies were 0.3 and 0.9 eV too high."}, "notes": ["It is in a supercell of 49 atoms that repeats every 11.4 Å.", "Its cell was run without spin, so no moment was looked for.", "In the compound the chemical potential of Sb is at most its element's, and wherever it is lower, the vacancy costs less by as much.", "The values leave out spin–orbit coupling."], "structure": {"cell": {"a": 4.291, "c": 41.81}, "sites": [["In", "3a", 0, 0, 0], ["Sb", "6c", 0, 0, 0.4243], ["Te", "6c", 0, 0, 0.1317], ["Te", "6c", 0, 0, 0.2898]], "relaxed_in": "r²SCAN+rVV10", "starting_structure": "a calculated one from the Alexandria database"}, "values": {"formation_energy_with_its_atom_put_in_its_element_eV": 0.15, "the_same_with_no_atom_moved_eV": 0.81, "element_as": "rhombohedral Sb (space group R-3m)", "change_of_net_moment_muB": null}, "ground_state": {"method": "r²SCAN+rVV10", "program": "dft", "energy_above_hull_meV_per_atom": 37, "magnetic_order": "none"}, "notes_on_the_results": {"notes": ["Relaxing moves the nearest atoms: 6 Te by between 0.11 Å inwards and 0.05 Å outwards.", "A learned potential (PET-OMat) gave DFT its first guess, and found no other low minimum by pushing the atoms around this vacancy."]}, "run_times": {"this_property": ["The learned potential PET-OMat, relaxations of a supercell with a vacancy (48 atoms, 1 defect position): 22 s on 16 vCPUs (Intel Xeon).", "r²SCAN+rVV10 relaxation in a fixed cell, 2 runs (12 k-points): 46 s (49 atoms, 6 steps) and 87 s (48 atoms, 5 steps) on 16 vCPUs.", "r²SCAN+rVV10 single point (7 atoms, 700 k-points): 21 s on 16 vCPUs (AMD EPYC).", "r²SCAN+rVV10 single point (7 atoms, 84 k-points): 20 s on 4 vCPUs (Intel Xeon).", "r²SCAN+rVV10 single point, 2 runs (48 atoms): 49 s (12 k-points) and 4.3 min (100 k-points) on 16 vCPUs (Intel Xeon).", "Together these used 2.2 vCPU-hours.", "Its runs, timed or not, include those on the perfect crystal, but not any shared ones behind its element's energy."]}}